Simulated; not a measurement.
{"formula": "SiS2", "space_group": "P2_1/c", "property": "core-level binding energy in X-ray photoemission", "of": {"line": "Si 2p3/2"}, "method": {"name": "HSE06 without the valence electrons' spin–orbit coupling, with a core electron taken out of one atom in a supercell of 48 atoms, and the valence electrons relaxed (ΔSCF)", "program": "dft", "known_error": "In our tests without moments, this calculation in HSE06 missed 25 measured lines of B to Ti by 0.45 eV on average, mostly on the low side."}, "notes": ["The hole leaves the supercell charged. The DFT code adds 0.46 eV for its periodic images, with the electrons' permittivity of 3.7 to 4.8 that it gives in r²SCAN.", "Counted from the valence band's top, an energy tells as much of that top as of the atom's charge, and a spectrum that is counted from the Fermi level would lie higher.", "The energies are the calculation's own, with no measured line to set their scale. In the supercell, the DFT code's search for a lower state of the electrons was off. Satellites, vibrations and surfaces are left out.", "The remaining notes are on the crystal's structure and ground state.", "The gap in r²SCAN+rVV10 is typically 20 to 30% too narrow, by our tests."], "structure": {"cell": {"a": 6.192, "b": 7.814, "c": 5.843, "beta": 103.78}, "sites": [["Si", "4e", 0.1223, 0.1352, 0.1171], ["S", "4e", 0.2286, 0.6065, 0.5115], ["S", "4e", 0.2521, 0.1412, 0.4903]], "relaxed_in": "r²SCAN+rVV10", "starting_structure": "a calculated one from the Materials Project"}, "values": {"binding_energy_from_the_valence_band_top_eV": 99.72, "counted_from": "the valence band's top"}, "ground_state": {"method": "r²SCAN+rVV10", "program": "dft", "energy_above_hull_meV_per_atom": 0, "magnetic_order": "none"}, "notes_on_the_results": {"notes": ["The same calculation in plain r²SCAN gives 101.82 eV. Part of that difference is the core's own, and alike in all of the element's crystals."]}, "run_times": {"this_property": ["HSE06 single point (12 atoms, 36 k-points): 9 s on 16 vCPUs (AMD EPYC).", "r²SCAN DFPT permittivity and Born charges with their ground state (12 atoms, 36 k-points, further k-points of its own for the field's response): 23 s on 4 vCPUs (AMD EPYC 9R45).", "pydefect, image-charge correction: 1 s on 4 vCPUs (Intel Xeon).", "HSE06 ΔSCF core-level binding energy from a ground state and a spin-polarised core-hole run (48 atoms, 9 k-points): 11 min on 32 vCPUs (AMD EPYC).", "r²SCAN+rVV10 single point (12 atoms, 36 k-points): 5 s on 4 vCPUs (AMD EPYC).", "r²SCAN single point (12 atoms, 36 k-points): 7 s on 4 vCPUs (AMD EPYC).", "r²SCAN ΔSCF core-level binding energy from a ground state and a spin-polarised core-hole run (48 atoms, 9 k-points): 58 s on 16 vCPUs (AMD EPYC).", "Together these used 6.2 vCPU-hours."]}}